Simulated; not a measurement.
{"formula": "CsNaZrTe3", "space_group": "Cmcm", "property": "electric field gradients and quadrupole couplings", "method": {"name": "r²SCAN+rVV10", "program": "dft", "known_error": "In our tests on 74 crystals, 83 quadrupole couplings of various elements lay typically 10% from the measured ones, and within 25% four times in five, though small ones can be far off."}, "notes": ["The gradients are for atoms at rest. Vzz is the tensor's principal value of largest size. A coupling is the size of eQVzz/h, for the isotope's tabulated quadrupole moment Q (Stone, IAEA, INDC(NDS)-0833, 2021). A site's number counts its element's sites in the structure's order.", "Spin–orbit coupling is left out, which can move the gradients at and beside Te. In our tests it moved some heavy elements' by next to nothing, and Bi's in Bi₂Se₃ by over half.", "The remaining notes are on the crystal's structure and ground state.", "Without spin–orbit coupling, a narrow gap in r²SCAN+rVV10 of a compound of Sb, Te, Hg or Tl can be too wide as well as too narrow."], "caution": "Some of these results are doubtful; see the notes after them.", "structure": {"cell": {"a": 8.214, "b": 14.826, "c": 7.884}, "sites": [["Cs", "4c", 0, 0.2483, 0.25], ["Na", "4c", 0, 0.5652, 0.25], ["Zr", "4c", 0, 0.9456, 0.25], ["Te", "4c", 0, 0.7656, 0.25], ["Te", "8e", 0.2351, 0, 0]], "relaxed_in": "r²SCAN+rVV10", "starting_structure": "a calculated one from the Alexandria database"}, "values": {"sites": {"Cs": {"Vzz_1e21_V_per_m2": 6.19, "asymmetry": 0.44, "isotope": "133Cs", "quadrupole_coupling_size_MHz": 0.513, "highest_NQR_line_MHz": 0.108}, "Na": {"Vzz_1e21_V_per_m2": 0.22, "asymmetry": 0.02, "Vzz_axis": "along b (towards a neighbouring Te)", "isotope": "23Na", "quadrupole_coupling_size_MHz": 0.563, "highest_NQR_line_MHz": 0.282}, "Zr": {"Vzz_1e21_V_per_m2": 3.11, "asymmetry": 0.69, "isotope": "91Zr", "quadrupole_coupling_size_MHz": 13.2, "highest_NQR_line_MHz": 3.68}, "Te1": {"Vzz_1e21_V_per_m2": -1.62, "asymmetry": 0.79}, "Te2": {"Vzz_1e21_V_per_m2": -5.26, "asymmetry": 0.91}}}, "ground_state": {"method": "r²SCAN+rVV10", "program": "dft", "energy_above_hull_meV_per_atom": 52, "magnetic_order": "none"}, "notes_on_the_results": {"notes": ["Where the asymmetry is near 1, Vzz's sign and axis say little."]}, "run_times": {"this_property": ["r²SCAN+rVV10 single point with electric field gradients (12 atoms, 90 k-points): 50 s on 4 vCPUs (Intel Xeon)."]}}